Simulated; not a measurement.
{"formula": "Zn2InGa9", "space_group": "P6/mmm", "property": "Bader charges", "method": {"name": "r²SCAN, with Bader's analysis of the density", "program": "our DFT code", "known_error": "In our tests on over 100 crystals, our DFT code's and VASP's mean charges of an element differed by 0.01 e in the median, and by about 0.3 e at most, in perchlorates, where our DFT code's match a calculation with all the electrons."}, "notes": ["A Bader charge is not an oxidation state: in a salt it's usually smaller, and in an alloy it also counts how the atoms share the space.", "Our own script averages the atoms' charges, and gives any maximum of the density on a bond between two like atoms of a non-metal or metalloid to those atoms.", "Electrons between the atoms, as in an electride, count as an atom's unless the density has a maximum there."], "structure": {"cell": {"a": 8.328, "c": 3.792}, "sites": [["Zn", "2c", "1/3", "2/3", 0], ["In", "1a", 0, 0, 0], ["Ga", "3f", 0.5, 0, 0], ["Ga", "6m", 0.1856, 0.3712, 0.5]], "relaxed_in": "r²SCAN", "starting_structure": "a calculated one from the Alexandria database"}, "values": {"mean_charges_e": {"Zn": -0.05, "In": 0.19, "Ga": -0.01}, "mean_basin_volumes_Å3": {"Zn": 15.1, "In": 26.1, "Ga": 19.0}}, "ground_state": {"method": "r²SCAN", "program": "our DFT code", "energy_above_hull_meV_per_atom": 143, "magnetic_order": "none"}, "run_times": {"this_property": ["Our DFT code, r²SCAN single point with Bader charges (12 atoms, 468 k-points): 56 s on 4 vCPUs (Intel Xeon)."]}}